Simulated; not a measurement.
{"film": "Rh", "face": "Rh(100)", "precursor": "Rh(EtCp)(chd)", "co_reactants": ["CH3OH"], "abbreviations": {"EtCpH": "1-ethylcyclopentadiene, C7H10", "EtCp": "ethylcyclopentadienyl, C7H9", "chd": "1,3-cyclohexadiene, C6H8", "C6H6": "benzene, C6H6"}, "about": "A calculated cycle of thermal atomic layer deposition (ALD), in growth on one face of the film itself, so it says nothing of nucleation on another material. Its values are calculated, and use a measurement only where they say so. The precursor and the process may never have been tried, and volatility wasn't calculated. * marks an adsorbed species, (g) a gas and (s) a solid. Formulas show which atoms are joined, and no multiple bonds.", "caveat": "In rev-vdW-DF2's tests of this slab with Cl, CO and an adatom, a finer k-mesh than the energies' moved an energy of adsorption by up to 0.01 eV (0.6%), a wider cell (where the site was the same) by 0.007 eV (0.4%), and more held layers by 0.02 eV (1.1%), where the percentages are of those energies' mean size.", "series": ["Thermal ALD on Rh(100) with CH3OH, in which the metal's precursor changes", "Thermal ALD on Rh(100) from Rh(EtCp)(chd), in which the co-reactant changes", "Thermal ALD from Rh(EtCp)(chd) and CH3OH, in which the film or its face changes"], "conditions": "Rh(EtCp)(chd) at 10 Pa for 2 s, then CH3OH at 100 Pa for 10 s, each followed by 5 s in vacuum.", "method": {"slab": "The slab was cut from the crystal at rev-vdW-DF2's lattice (a = 3.811 Å), and is 7.6 Å thick, with its lowest 60% of atoms held. In rev-vdW-DF2 its surface energy is 14% above that of the lowest face that was tried, (111).", "dft": "Plane-wave PAW DFT in our DFT code. Each adsorbed fragment and each step was calculated alone on a slab about 11 to 14 Å wide. Learned potentials proposed poses and paths, and rev-vdW-DF2 gave the structures and the adsorbates' harmonic vibrations. r²SCAN+rVV10, optB88-vdW and RPBE are single points on those. optB88-vdW is close kin to rev-vdW-DF2, so their agreement shows little. RPBE has no dispersion, and can leave a molecule unbound on those structures, which acts as a false barrier to its landing, so its kinetics means little for bulky precursors.", "network": "The steps were listed by rule: the loss of each ligand, the scissions of small fragments, chosen transfers of H and of ligands, and the ways to volatile products. A step outside that list may be faster. A metal complex or silane that any of our cycles doses is taken only in the pose in which it lands, even where a step makes it on the face. Some have a form that is lower by 0.2 to about 2 eV, so such a step can be far too slow. A larger ligand breaks down only by the one or two routes that a rough search with the learned potential PET-MAD found easiest, and takes H in one order. That choice matters: for one Ru precursor, adding other cycles' carbon fragments cut the growth 7 to 600 times, and the precursor's own deposition thousands of times.", "rates": "Harmonic transition-state theory, on the adsorbates' own modes less a saddle's lowest, with those under 50 cm⁻¹ raised to that, and ideal gases with their full entropy. There's no tunnelling, and equivalent paths count once. Diffusion and a molecule's landing in its adsorbed state are assumed to have no barrier. An atom joins or leaves a solid, with no barrier, as a bare adatom. On a flat face a lone one usually lies well above the solid, so the last ligand may leave more easily at a real step or island. A metal atom can also do so with one of the face's O, as at a kink, and in a further run with one halogen. Either can give etching, which may or may not be real. Where DFT's layers of a compound film's own elements, or of Al or Zn, gather into islands, atoms also pass straight between those and the solids, which can speed etching as well as growth, though a step's values are a lone adatom's. Other atoms first have to leave theirs.", "simulation": "Our own mean-field rate equations, with 15 sites a nm² and nothing fitted to measurements, ran from the clean face for up to 100 cycles. Residues can go on building up for thousands, so even a growth that isn't marked as still changing may later fall, or stop. By-products never return, one with a metal, Si or B but no C or H leaves no faster than its vapour pressure in that functional allows (where it isn't also a reactant, and the calculated solids and 100 Pa of O2 can make it up; RPBE's is often many powers of ten above the others', and can give false etching), and the face keeps its structure. In a cycle, residues stay on top and block the face, and a solid that their chemical potentials favour is only noted. The precursor was also run by itself, on the steps that all its cycles on this face share, and once more with its metal's carbides, nitrides, oxides and phosphides free to grow and one atomic layer of the film within reach. Any carbon of its own can also become graphite, with no barrier, in a third such run, and in no other. In those three its own O, and its N except on a nitride, are crowded as its other fragments are. No other solid has a surface of its own, so the model can miss the growth of an oxide that ends a real window. The cycles ended sooner only where they repeated exactly, or were very slow to integrate. Any others are marked as still changing if their deposit varied by over 5% plus 0.005 atoms a nm² in the last 30, unless they swing. A swing's mean can depend on the time steps. Bare foreign adatoms that are under 1e-20 a site name no solid, unless the face also holds islands of them, or bare carbon chains.", "crowding": "A fragment's binding weakens as in DFT's layers of it, or of one with the same two or more atoms other than H, and steeply beyond the densest, which a small cell can make too sharp for a large ligand. Any other, and NH3, is raised by the layer's spreading pressure times its van der Waals footprint, and if it's volatile by at most its binding. Any attraction in DFT's layers is left out, unless single atoms gather into islands. A gas with a calculated vapour pressure counts as volatile above 1e-4 Pa, a sharp switch that can itself start or stop the growth. Only this cycle's own layers lend their curves, so another cycle on this face may crowd the same fragment differently. A molecule that may lie on top of the layer takes almost no room, so one that evaporates slowly can pile up past a layer. A metal complex's saddle is raised as its reactants are, and any other by the mean of its two sides. There are no hydrogen bonds between unlike species, so NH3 and H2O are hindered too much. In 5678 of our rev-vdW-DF2 calculations of a fragment or a saddle in a layer of another, made after this rule was chosen, the mean rise was 0.52 eV, and 0.80 eV by this rule, whose mean error was 0.50 eV (77% of the rises' mean size). 40% of those layers were of O, CO, Cl or F, and 75% on pure metals. A full layer can jam, since a step's products need their whole size in it, which can give a false lack of growth. Growth can be very sensitive to those sizes: making one residue 7% smaller cut one cycle's a hundredfold, and giving fragments that differ only in H their own sizes, in place of one, moved some onsets by over 200 K, in several functionals alike. The model also assumes that H crowds only H, that bare metal atoms crowd only each other, that a co-reactant's own O, N, halogen, Si, B, Al or Zn species crowd only each other (but for O beside a halide or oxide precursor), and that all the rest crowd each other. In DFT's layers those groups do crowd each other. The assumption stands in for a real layer's defects and for reactions on top of it, so the groups' amounts can add up to more than a real face holds. One further run has a single group. Where a layer was calculated in two cells, and its lone fragment binds more strongly in the wider one than in the narrower, that gain is left out, as is any smaller repulsion."}, "checks_against_measurements": ["This model missed our pass mark against published processes (70% of each outcome right, and temperatures within 50 K, better than guessing their median and 75% in order). So did an earlier version, whose cases guided its changes. It ran at its own doses, on flat faces, and is fitted to no case, but wasn't built blind to any. Growth counted, self-limited or not, at any temperature that the paper tried, unless one foreign solid stayed favoured. The figures are rev-vdW-DF2's. Its new cases are too few for a pass. Of 6 processes that grew the metal, it grew it in 3, but all of those are just old cases with one more dose. In 6 that grew an oxide or a nitride, it grew no metal, but nothing else either. For 7 precursors, its temperatures of decomposition were a mean 219 K from the published ones (42% of the absolute temperature; +162 K with its sign), or 120 K (23%; +40 K) if their carbon can become graphite, against 85 K for guessing their median. Many of the published ones are only upper bounds, and one is disputed. On the old cases, which are no test of the changes, it grew the metal in 19 of the 24 that did (RPBE in 4, and rev-vdW-DF2 in 2 if every adsorbate crowds every other), and wrongly in 3 of the 11 that didn't. It was off by 78 K (16%; +58 K) in 18 lowest reported temperatures of growth, against 47 K for guessing, and by 267 K (50%; +255 K) in 8 of decomposition, or 126 K (24%; +37 K) with graphite, against 86 K. Temperatures outside 50 to 650 °C count as those ends, and without graphite 9 of the 15 precursors didn't decompose below 650 °C. Most of the processes that grew the metal burn the ligands of Ru, Rh or Ir, and none confirms the model's growth from a chloride, or of a silicide or an aluminide.", "The model also missed our pass mark on published processes for Co, Cu, Ni, Pt, W and four nitrides, with no silicide or aluminide among them. They were listed beforehand, but the model was then changed after runs on closely related cycles, and a few weren't calculated. In rev-vdW-DF2 it grew the metal in 13 of 15 that did (7 if every adsorbate crowds every other, and 4 in RPBE), though two of those were only a Cu precursor's own decomposition. The count stayed at 13 until more of nitrogen's steps were added, which made it 14, but that came after these results had been seen, so the gain is no test. It grew the metal in just 2 of 12 more that had been set aside as poorer tests. It grew a conducting nitride in 2 of 10 that did, and only from 450 °C. Of 28 that gave an oxide, another nitride or nothing, it wrongly grew the conductor in 11 (4 with that crowding), and nothing in 14. With O₂ or O₃ as the only co-reactant, all 12 processes of Co, Cu, Ni and W really gave oxides, but it gave the metal in 7. It was off by a mean 122 K (23% of the absolute temperature; +89 K with its sign) in 11 lowest reported temperatures of growth, most of all on the nitrides, against 79 K for guessing their median. In 11 temperatures of decomposition, many only bounds and none on Cu or Ni, it was off by 264 K (51%; +264 K), or 135 K (26%; +84 K) with graphite, against 66 K. Those figures count as 650 °C the 2 that didn't grow below that, and the 7 that didn't decompose (1 with graphite).", "Against the tabulated enthalpies of 26 whole reactions of 12 precursors (halides, carbonyls and RuO₄), for each molecule of precursor, the mean absolute error was 1.57 eV (47% of the mean size) in rev-vdW-DF2, 1.59 (47%) in r²SCAN+rVV10, 1.94 (57%) in optB88-vdW and 1.76 (52%) in RPBE. Every one was too far uphill in every method, so the methods' spread doesn't show this error. VASP repeated three of them in all but RPBE, and was a further 0.05 to 0.36 eV uphill (2% to 13% of the error). In rev-vdW-DF2, 93 differences between them of over 0.3 eV (5.1 on average) were 15% off, and 95% had the right sign. So rev-vdW-DF2 missed our pass mark (0.5 eV and 15%). For 3 that burn two precursors' ligands, the mean absolute error was 5.53 eV (8.9% of the mean size) in rev-vdW-DF2, 4.46 (7.1%) in r²SCAN+rVV10, 5.67 (9.1%) in optB88-vdW and 4.88 (7.8%) in RPBE. So rev-vdW-DF2 missed our pass mark (the same).", "Against 15 barriers of small molecules on Ru, Rh, Ir and NiAl, derived from measurements (three are those of functionals that match molecular beams, one of them RPBE), the mean absolute error was 0.41 eV (46% of the mean size) in rev-vdW-DF2, 0.50 (55%) in r²SCAN+rVV10, 0.35 (39%) in optB88-vdW and 0.16 (18%) in RPBE. On average rev-vdW-DF2 put the 7 from the gas 0.56 eV (77%) too low, the 5 splittings on the surface 0.29 eV (31%) too low and the 3 recombinations 0.28 eV (22%) too high. In rev-vdW-DF2, 29 differences between them of over 0.2 eV (0.87 on average) were 58% off, and 86% had the right sign. So rev-vdW-DF2 missed our pass mark (0.2 eV and 25%, with differences under 50% off and 85% right in sign). RPBE met it. Trends between faces are barely tested. No measured case had a halogen, a precursor or a large ligand, or was on Mo or a silicide.", "Against 9 binding energies of H, O and small molecules on Ru, Rh and Ir, derived from measurements, the mean absolute error was 0.33 eV (29% of the mean size) in rev-vdW-DF2, 0.49 (43%) in r²SCAN+rVV10, 0.33 (29%) in optB88-vdW and 0.29 (25%) in RPBE. In rev-vdW-DF2, all of them were too strong. RPBE's error is mostly that of NH₃ and two alkanes, which it binds too weakly or not at all. In rev-vdW-DF2, 7 differences between them of over 0.2 eV (0.61 on average) were 25% off, and 100% had the right sign. So rev-vdW-DF2 missed our pass mark (0.2 eV and 25%, with differences under 50% off and 85% right in sign). Trends between faces are barely tested. No measured case had a halogen, a precursor or a large ligand, or was on Mo or a compound."], "this_network": {"fragments": 98, "steps": {"with a saddle": 128, "with no saddle on their lowest proposed path": 1, "with an estimated top": 4}, "layers": 12}, "how_steps_are_given": "Each functional's list is the reaction energy and the barrier (electronic, in eV), and log10 of the rate constant per second at 200, 300 and 400 °C. All are for the bare face, and count from reactants that lie apart, so crowding changes them. A rate is the constant times each reactant's coverage, and a landing's is for one site at its dose's pressure. The bonds and the prefactor are rev-vdW-DF2's, and the prefactor goes with the electronic barrier at 300 °C. The lists of fastest steps rank only scissions, chosen transfers and desorption, and not additions or most other reverse steps, which may be faster.", "cycle": {"simulation": "rev-vdW-DF2's at 400 °C", "outcome": "no growth of Rh, with solid C favoured", "route": "A closed route for one unit of film, which doesn't run at any useful rate. It's pieced together from the commonest steps in any of that simulation's cycles, with a preference for taking up a co-reactant and for ordinary by-products.", "net": {"reaction": "Rh(EtCp)(chd)(g) + 9/2 CH3OH(g) → Rh(s) + 13/2 C2H4(g) + 9/2 HCHO(g)", "electronic energy, and free energy at 200, 300 and 400 °C with each gas at 1 bar, in eV": {"rev-vdW-DF2": [6.83, 1.67, 0.77, -0.13], "r²SCAN+rVV10": [7.6, 2.44, 1.54, 0.64], "optB88-vdW": [6.34, 1.19, 0.28, -0.62], "RPBE": [5.18, 0.03, -0.88, -1.78]}, "agreement": "The functionals disagree on the sign at 300 °C, where they differ by up to 2.42 eV, or 279% of its mean size.", "by_other_methods": {"about": "Enthalpy at 298 K, partly from measurement. The gases and the solid's free atoms are in each method, in Gaussians, with rev-vdW-DF2's vibrations. The atoms condense by their elements' measured enthalpies of sublimation (CRC Handbook, 2000), and a compound forms from its elements in rev-vdW-DF2. It has no spin–orbit coupling, whose lowering of a heavy atom would put deposition further downhill. No rate or simulation uses it. Against the tabulated enthalpies of 12 reductions of gaseous halides and oxides by H₂, the mean absolute error was 0.46 eV (20% of the mean size) in ωB97M-V, 0.55 (23%) in ωB97M(2) and 0.35 (15%) in CCSD(T). So ωB97M-V missed our pass mark (0.5 eV and 15%). On the 26 reactions by which the slabs' methods were checked, the mean absolute error was 0.72 eV (21% of the mean size) in ωB97M-V, 0.85 (25%) in ωB97M(2) and 0.32 (9.4%) in CCSD(T). On the 3 that burn ligands, the mean absolute error was 1.68 eV (2.7% of the mean size) in ωB97M-V, 1.68 (2.7%) in ωB97M(2) and 0.32 (2.1%) in CCSD(T) (on the 1 that gave a value). No scored case had Rh or Ir.", "enthalpy_at_25_°C_eV": {"CCSD(T)": 5.93, "ωB97M-V": 5.67, "ωB97M(2)": 6.45}}}, "doses": [{"dose": "Rh(EtCp)(chd)", "sum": "Rh(EtCp)(chd)(g) + 9/2 CCHCHCC* → Rh(s) + 13/2 C2H4(g) + 45/2 C*", "steps": [{"step": "Rh(EtCp)(chd)(g) → Rh(EtCp)(chd)*", "rev-vdW-DF2": [-1.87, 0.0, 3.7, 3.6, 3.6], "r²SCAN+rVV10": [-2.33, 0.0, 3.7, 3.6, 3.6], "optB88-vdW": [-1.86, 0.0, 3.7, 3.6, 3.6], "RPBE": [0.2, 0.2, -2.8, -2.4, -2.1]}, {"step": "Rh(EtCp)(chd)* → Rh(cyclo[C(CHCH3)CHCHCHCH])(chd)* + H*", "rev-vdW-DF2": [-3.17, 0.27, 10.9, 11.3, 11.5], "r²SCAN+rVV10": [-3.58, 0.23, 11.4, 11.6, 11.8], "optB88-vdW": [-3.04, 0.35, 10.0, 10.5, 10.9], "RPBE": [-1.83, 0.38, 9.8, 10.3, 10.7], "bonds_at_the_saddle": "C–H 1.40 Å", "log10_prefactor": 13.6}, {"step": "Rh(cyclo[C(CHCH3)CHCHCHCH])(chd)* → Rh(chd)* + cyclo[C(CHCH3)CHCHCHCH]*", "note": "Its top is the highest of several saddles.", "rev-vdW-DF2": [-0.14, 7.7, 8.6, 9.2], "r²SCAN+rVV10": [-0.11, 0.56, 6.9, 7.9, 8.6], "optB88-vdW": [-0.19, 0.43, 8.2, 9.0, 9.6], "RPBE": [-0.35, 0.41, 8.4, 9.2, 9.7], "bonds_at_the_saddle": "Rh–C 2.36 Å", "log10_prefactor": 12.8}, {"step": "Rh(chd)* → Rh(cyclo[CH2CHCHCHCHCH])* + H*", "rev-vdW-DF2": [-0.57, 0.77, 5.8, 7.1, 8.0], "r²SCAN+rVV10": [-0.71, 0.79, 5.7, 7.0, 7.9], "optB88-vdW": [-0.49, 0.83, 5.2, 6.6, 7.6], "RPBE": [-0.19, 0.74, 6.2, 7.4, 8.3], "bonds_at_the_saddle": "C–H 1.45 Å", "log10_prefactor": 13.9}, {"step": "Rh(cyclo[CH2CHCHCHCHCH])* → Rh* + cyclo[CH2CHCHCHCHCH]*", "rev-vdW-DF2": [-0.18, 0.28, 9.4, 10.0, 10.4], "r²SCAN+rVV10": [-0.13, 0.3, 9.2, 9.8, 10.2], "optB88-vdW": [-0.21, 0.25, 9.7, 10.2, 10.6], "RPBE": [-0.29, 0.24, 9.8, 10.3, 10.7], "bonds_at_the_saddle": "Rh–C 3.33 Å", "log10_prefactor": 12.4}, {"step": "cyclo[C(CHCH3)CHCHCHCH]* → cyclo[C(CHCH2)CHCHCHCH]* + H*", "rev-vdW-DF2": [-0.33, 0.39, 9.8, 10.3, 10.7], "r²SCAN+rVV10": [-0.42, 0.36, 10.1, 10.6, 10.9], "optB88-vdW": [-0.26, 0.49, 8.8, 9.5, 9.9], "RPBE": [-0.12, 0.58, 7.8, 8.7, 9.2], "bonds_at_the_saddle": "C–H 1.48 Å", "log10_prefactor": 13.8}, {"step": "cyclo[C(CHCH2)CHCHCHCH]* → cyclo[C(CHCH)CHCHCHCH]* + H*", "rev-vdW-DF2": [0.02, 0.51, 8.8, 9.5, 10.0], "r²SCAN+rVV10": [-0.06, 0.47, 9.1, 9.8, 10.2], "optB88-vdW": [0.1, 0.6, 7.8, 8.7, 9.3], "RPBE": [0.15, 0.63, 7.4, 8.4, 9.0], "bonds_at_the_saddle": "C–H 1.62 Å", "log10_prefactor": 13.9}, {"step": "cyclo[C(CHCH)CHCHCHCH]* → CHCHCHCHCCHCH*", "rev-vdW-DF2": [0.38, 1.03, 2.5, 4.4, 5.7], "r²SCAN+rVV10": [0.31, 1.04, 2.4, 4.3, 5.6], "optB88-vdW": [0.37, 1.08, 2.0, 4.0, 5.3], "RPBE": [0.39, 1.07, 2.1, 4.1, 5.4], "bonds_at_the_saddle": "C–C 2.01 Å", "log10_prefactor": 13.4}, {"step": "cyclo[CH2CHCHCHCHCH]* → C6H6* + H*", "rev-vdW-DF2": [-0.82, 0.22, 10.7, 11.0, 11.2], "r²SCAN+rVV10": [-0.93, 0.18, 11.1, 11.3, 11.5], "optB88-vdW": [-0.77, 0.28, 10.1, 10.5, 10.8], "RPBE": [-0.71, 0.29, 10.0, 10.4, 10.7], "bonds_at_the_saddle": "C–H 1.22 Å", "log10_prefactor": 12.9}, {"step": "CHCHCHCHCCHCH* → CHCHCCHCHCHC* + H*", "rev-vdW-DF2": [-0.17, 0.56, 9.3, 10.1, 10.7], "r²SCAN+rVV10": [-0.25, 0.55, 9.3, 10.1, 10.7], "optB88-vdW": [-0.06, 0.67, 8.1, 9.1, 9.8], "RPBE": [-0.08, 0.64, 8.4, 9.4, 10.0], "bonds_at_the_saddle": "C–H 1.49 Å", "log10_prefactor": 15.0}, {"step": "C6H6* → cyclo[CCHCHCHCHCH]* + H*", "rev-vdW-DF2": [0.91, 1.38, -0.2, 2.1, 3.8], "r²SCAN+rVV10": [0.87, 1.39, -0.2, 2.1, 3.7], "optB88-vdW": [0.97, 1.46, -1.0, 1.4, 3.2], "RPBE": [0.98, 1.45, -1.0, 1.5, 3.2], "bonds_at_the_saddle": "C–H 1.70 Å", "log10_prefactor": 14.3}, {"step": "CHCHCCHCHCHC* → CCHCHCHC* + C2H2*", "rev-vdW-DF2": [-0.16, 1.15, 1.5, 3.5, 5.0], "r²SCAN+rVV10": [-0.28, 1.15, 1.5, 3.5, 5.0], "optB88-vdW": [-0.13, 1.17, 1.3, 3.4, 4.9], "RPBE": [-0.19, 1.14, 1.6, 3.7, 5.1], "bonds_at_the_saddle": "C–C 2.00 Å", "log10_prefactor": 13.7}, {"step": "cyclo[CCHCHCHCHCH]* → cyclo[CCCHCHCHCH]* + H*", "rev-vdW-DF2": [-0.05, 0.49, 9.1, 9.9, 10.4], "r²SCAN+rVV10": [-0.08, 0.51, 8.9, 9.7, 10.3], "optB88-vdW": [-0.08, 0.49, 9.2, 9.9, 10.5], "RPBE": [-0.18, 0.39, 10.3, 10.8, 11.3], "bonds_at_the_saddle": "C–H 1.58 Å", "log10_prefactor": 14.2}, {"step": "cyclo[CCCHCHCHCH]* → cyclo[CCCCHCHCH]* + H*", "rev-vdW-DF2": [1.18, 1.61, -1.6, 1.0, 2.9], "r²SCAN+rVV10": [1.17, 1.66, -2.1, 0.6, 2.6], "optB88-vdW": [1.22, 1.67, -2.2, 0.5, 2.5], "RPBE": [1.23, 1.67, -2.3, 0.5, 2.5], "bonds_at_the_saddle": "C–H 1.83 Å", "log10_prefactor": 15.2}, {"step": "cyclo[CCCCHCHCH]* → CCHCHCHCC*", "rev-vdW-DF2": [-1.45, 0.72, 6.1, 7.4, 8.3], "r²SCAN+rVV10": [-1.61, 0.73, 6.0, 7.3, 8.2], "optB88-vdW": [-1.32, 0.81, 5.1, 6.6, 7.6], "RPBE": [-1.37, 0.67, 6.7, 7.9, 8.7], "bonds_at_the_saddle": "C–C 1.94 Å", "log10_prefactor": 13.7}, {"step": "CCHCHCHCC* → CCCHCHCC* + H*", "rev-vdW-DF2": [-0.16, 0.51, 8.7, 9.4, 9.9], "r²SCAN+rVV10": [-0.34, 0.38, 10.0, 10.5, 10.9], "optB88-vdW": [-0.03, 0.66, 7.1, 8.1, 8.8], "RPBE": [0.14, 0.81, 5.5, 6.7, 7.6], "bonds_at_the_saddle": "C–H 1.55 Å", "log10_prefactor": 13.9}, {"step": "CCCHCHCC* → CCHCHCC* + C*", "rev-vdW-DF2": [-0.12, 1.32, 0.1, 2.5, 4.2], "r²SCAN+rVV10": [-0.11, 1.41, -0.8, 1.7, 3.5], "optB88-vdW": [-0.09, 1.33, 0.0, 2.4, 4.1], "RPBE": [-0.21, 1.23, 1.1, 3.3, 4.9], "bonds_at_the_saddle": "C–C 1.92 Å", "log10_prefactor": 14.1}, {"step": "CCHCHCHC* → CHCHCHC* + C*", "rev-vdW-DF2": [-0.36, 1.26, 0.3, 2.6, 4.2], "r²SCAN+rVV10": [-0.42, 1.39, -1.1, 1.4, 3.2], "optB88-vdW": [-0.25, 1.26, 0.4, 2.6, 4.2], "RPBE": [-0.29, 1.15, 1.5, 3.5, 5.0], "bonds_at_the_saddle": "C–C 2.04 Å", "log10_prefactor": 13.7}, {"step": "CCHCHCC* → CCHCHC* + C*", "times": "11/2", "rev-vdW-DF2": [-1.08, 0.86, 3.5, 5.0, 6.1], "r²SCAN+rVV10": [-1.31, 0.79, 4.2, 5.6, 6.6], "optB88-vdW": [-0.9, 0.99, 2.1, 3.8, 5.1], "RPBE": [-0.89, 0.99, 2.1, 3.9, 5.1], "bonds_at_the_saddle": "C–C 1.81 Å", "log10_prefactor": 12.5}, {"step": "CHCHCHC* → CCHCHC* + H*", "rev-vdW-DF2": [-0.41, 0.32, 11.2, 11.6, 12.0], "r²SCAN+rVV10": [-0.52, 0.28, 11.6, 12.0, 12.2], "optB88-vdW": [-0.32, 0.41, 10.3, 10.8, 11.3], "RPBE": [-0.34, 0.38, 10.6, 11.1, 11.5], "bonds_at_the_saddle": "C–H 1.48 Å", "log10_prefactor": 14.4}, {"step": "CCHCHC* → CHCHC* + C*", "times": "13/2", "rev-vdW-DF2": [0.09, 1.32, -0.6, 1.8, 3.5], "r²SCAN+rVV10": [-0.02, 1.3, -0.4, 1.9, 3.6], "optB88-vdW": [0.11, 1.35, -0.9, 1.6, 3.3], "RPBE": [0.13, 1.38, -1.2, 1.3, 3.0], "bonds_at_the_saddle": "C–C 1.78 Å", "log10_prefactor": 13.4}, {"step": "CHCHC* → C2H2* + C*", "times": "13/2", "rev-vdW-DF2": [-1.18, 0.28, 10.6, 11.0, 11.3], "r²SCAN+rVV10": [-1.29, 0.26, 10.9, 11.2, 11.5], "optB88-vdW": [-1.09, 0.41, 9.1, 9.8, 10.3], "RPBE": [-1.07, 0.4, 9.3, 10.0, 10.4], "bonds_at_the_saddle": "C–C 1.74 Å", "log10_prefactor": 13.5}, {"step": "C2H2* → CHC* + H*", "rev-vdW-DF2": [0.09, 0.79, 6.3, 7.5, 8.4], "r²SCAN+rVV10": [-0.01, 0.75, 6.7, 7.9, 8.7], "optB88-vdW": [0.17, 0.86, 5.4, 6.9, 7.9], "RPBE": [0.16, 0.84, 5.7, 7.1, 8.1], "bonds_at_the_saddle": "C–H 1.54 Å", "log10_prefactor": 14.5}, {"step": "CHC* → C2* + H*", "rev-vdW-DF2": [0.84, 1.5, -1.5, 1.1, 2.9], "r²SCAN+rVV10": [0.73, 1.49, -1.4, 1.2, 3.0], "optB88-vdW": [0.82, 1.49, -1.4, 1.1, 3.0], "RPBE": [0.9, 1.55, -2.1, 0.6, 2.5], "bonds_at_the_saddle": "C–H 1.63 Å", "log10_prefactor": 14.3}, {"step": "C2H2* + H* → CH2CH*", "times": "13/2", "rev-vdW-DF2": [0.6, 0.7, 5.3, 6.6, 7.6], "r²SCAN+rVV10": [0.66, 0.75, 4.7, 6.2, 7.2], "optB88-vdW": [0.59, 0.71, 5.1, 6.5, 7.4], "RPBE": [0.56, 0.68, 5.5, 6.8, 7.7], "bonds_at_the_saddle": "C–H 1.51 Å", "log10_prefactor": 12.8}, {"step": "CH2CH* + H* → C2H4*", "times": "13/2", "rev-vdW-DF2": [0.2, 0.59, 6.4, 7.6, 8.4], "r²SCAN+rVV10": [0.32, 0.61, 6.1, 7.4, 8.2], "optB88-vdW": [0.06, 0.58, 6.5, 7.6, 8.5], "RPBE": [-0.02, 0.54, 6.9, 8.0, 8.8], "bonds_at_the_saddle": "C–H 1.56 Å", "log10_prefactor": 12.8}, {"step": "C2H4* → C2H4(g)", "times": "13/2", "rev-vdW-DF2": [1.43, 1.43, 1.3, 3.9, 5.6], "r²SCAN+rVV10": [1.67, 1.67, -1.2, 1.8, 3.9], "optB88-vdW": [1.4, 1.4, 1.7, 4.2, 5.9], "RPBE": [0.66, 0.66, 9.5, 10.6, 11.4], "log10_prefactor": 16.5}, {"step": "C2* → 2 C*", "rev-vdW-DF2": [-1.88, 0.79, 4.3, 5.7, 6.7], "r²SCAN+rVV10": [-2.01, 0.79, 4.3, 5.7, 6.7], "optB88-vdW": [-1.68, 0.91, 3.0, 4.6, 5.8], "RPBE": [-1.75, 0.85, 3.7, 5.2, 6.3], "bonds_at_the_saddle": "C–C 1.80 Å", "log10_prefactor": 12.7}, {"step": "Rh* → Rh(s)", "reaction_energy_eV": {"rev-vdW-DF2": -0.83, "r²SCAN+rVV10": -0.84, "optB88-vdW": -0.76, "RPBE": -0.67}}]}, {"dose": "CH3OH", "sum": "9/2 CH3OH(g) + 45/2 C* → 9/2 CCHCHCC* + 9/2 HCHO(g)", "steps": [{"step": "CH3OH(g) → CH3OH*", "times": "9/2", "rev-vdW-DF2": [-0.67, 0.0, 5.2, 5.1, 5.1], "r²SCAN+rVV10": [-0.83, 0.0, 5.2, 5.1, 5.1], "optB88-vdW": [-0.71, 0.0, 5.2, 5.1, 5.1], "RPBE": [-0.08, 0.0, 2.6, 2.7, 2.8]}, {"step": "CH3OH* → CH3O* + H*", "times": "9/2", "rev-vdW-DF2": [-0.36, 0.46, 9.4, 9.9, 10.3], "r²SCAN+rVV10": [-0.49, 0.46, 9.4, 9.9, 10.3], "optB88-vdW": [-0.35, 0.52, 8.9, 9.5, 9.9], "RPBE": [-0.13, 0.68, 7.1, 8.0, 8.6], "bonds_at_the_saddle": "O–H 1.33 Å", "log10_prefactor": 14.0}, {"step": "CH3O* → HCHO* + H*", "times": "9/2", "rev-vdW-DF2": [-0.36, 0.51, 8.5, 9.2, 9.7], "r²SCAN+rVV10": [-0.49, 0.47, 8.9, 9.5, 10.0], "optB88-vdW": [-0.22, 0.6, 7.6, 8.4, 9.1], "RPBE": [-0.09, 0.67, 6.8, 7.8, 8.5], "bonds_at_the_saddle": "C–H 1.60 Å", "log10_prefactor": 13.7}, {"step": "HCHO* → HCHO(g)", "times": "9/2", "rev-vdW-DF2": [1.52, 1.52, 1.5, 4.2, 6.1], "r²SCAN+rVV10": [1.85, 1.85, -2.1, 1.3, 3.6], "optB88-vdW": [1.44, 1.44, 2.3, 4.9, 6.7], "RPBE": [0.63, 0.63, 10.9, 12.0, 12.7], "log10_prefactor": 17.6}, {"step": "2 C* → C2*", "times": "9/2", "rev-vdW-DF2": [1.88, 2.67, -15.5, -10.6, -7.1], "r²SCAN+rVV10": [2.01, 2.8, -16.9, -11.7, -8.0], "optB88-vdW": [1.68, 2.59, -14.7, -9.9, -6.5], "RPBE": [1.75, 2.6, -14.7, -9.9, -6.5], "bonds_at_the_saddle": "C–C 1.80 Å", "log10_prefactor": 12.9}, {"step": "C2* + H* → CHC*", "times": "9/2", "rev-vdW-DF2": [-0.84, 0.66, 5.7, 6.9, 7.8], "r²SCAN+rVV10": [-0.73, 0.76, 4.6, 6.1, 7.1], "optB88-vdW": [-0.82, 0.67, 5.6, 6.8, 7.7], "RPBE": [-0.9, 0.65, 5.8, 7.0, 7.8], "bonds_at_the_saddle": "C–H 1.63 Å", "log10_prefactor": 12.7}, {"step": "CHC* + H* → C2H2*", "times": "9/2", "rev-vdW-DF2": [-0.09, 0.69, 5.5, 6.8, 7.7], "r²SCAN+rVV10": [0.01, 0.76, 4.8, 6.2, 7.2], "optB88-vdW": [-0.17, 0.69, 5.4, 6.7, 7.7], "RPBE": [-0.16, 0.68, 5.6, 6.9, 7.8], "bonds_at_the_saddle": "C–H 1.54 Å", "log10_prefactor": 12.8}, {"step": "C2H2* + C* → CHCHC*", "times": "9/2", "rev-vdW-DF2": [1.18, 1.46, -2.5, 0.2, 2.1], "r²SCAN+rVV10": [1.29, 1.55, -3.4, -0.6, 1.4], "optB88-vdW": [1.09, 1.51, -3.0, -0.3, 1.7], "RPBE": [1.07, 1.47, -2.6, 0.1, 2.0], "bonds_at_the_saddle": "C–C 1.74 Å", "log10_prefactor": 13.0}, {"step": "CHCHC* + C* → CCHCHC*", "times": "9/2", "rev-vdW-DF2": [-0.09, 1.22, -0.4, 1.9, 3.5], "r²SCAN+rVV10": [0.02, 1.33, -1.5, 1.0, 2.7], "optB88-vdW": [-0.11, 1.23, -0.5, 1.8, 3.4], "RPBE": [-0.13, 1.25, -0.7, 1.7, 3.3], "bonds_at_the_saddle": "C–C 1.78 Å", "log10_prefactor": 12.6}, {"step": "CCHCHC* + C* → CCHCHCC*", "times": "9/2", "rev-vdW-DF2": [1.08, 1.94, -7.7, -4.1, -1.5], "r²SCAN+rVV10": [1.31, 2.1, -9.3, -5.5, -2.7], "optB88-vdW": [0.9, 1.89, -7.1, -3.6, -1.1], "RPBE": [0.89, 1.88, -7.0, -3.5, -1.1], "bonds_at_the_saddle": "C–C 1.81 Å", "log10_prefactor": 13.0}]}]}, "competing_reactions": {"fastest_steps_of_each_reactant_and_ligand": {"Rh(EtCp)(chd)*": [{"step": "Rh(EtCp)(chd)* + H* → Rh(chd)* + EtCpH*", "note": "Its top isn't a converged saddle, but is held where a learned potential's was.", "rev-vdW-DF2": [-2.09, 0.23, 11.5, 11.8, 12.1], "r²SCAN+rVV10": [-2.25, 0.23, 11.4, 11.8, 12.0], "optB88-vdW": [-2.1, 0.26, 11.1, 11.5, 11.8], "RPBE": [-1.21, 0.25, 11.2, 11.6, 11.9], "log10_prefactor": 13.8}, {"step": "Rh(EtCp)(chd)* → Rh(cyclo[C(CHCH3)CHCHCHCH])(chd)* + H*", "values": "as above"}, {"step": "Rh(EtCp)(chd)* → Rh(EtCp)* + chd*", "note": "Its top isn't a converged saddle, but is held where a learned potential's was.", "rev-vdW-DF2": [-2.67, 0.19, 10.8, 11.1, 11.3], "r²SCAN+rVV10": [-2.88, 0.2, 10.7, 11.0, 11.2], "optB88-vdW": [-2.7, 0.15, 11.2, 11.5, 11.6], "RPBE": [-2.22, 0.3, 9.7, 10.2, 10.5], "log10_prefactor": 12.8}, {"step": "Rh(EtCp)(chd)* → Rh(EtCp)(chd)(g)", "rev-vdW-DF2": [1.87, 1.87, -2.5, 1.0, 3.4], "r²SCAN+rVV10": [2.33, 2.33, -7.5, -3.1, -0.1], "optB88-vdW": [1.86, 1.86, -2.4, 1.0, 3.4], "RPBE": [-0.2, 0.0, 13.0, 13.1, 13.1], "log10_prefactor": 17.4}], "CH3OH*": [{"step": "CH3OH* → CH3OH(g)", "rev-vdW-DF2": [0.67, 0.67, 9.3, 10.3, 11.1], "r²SCAN+rVV10": [0.83, 0.83, 7.6, 9.0, 9.9], "optB88-vdW": [0.71, 0.71, 8.9, 10.0, 10.7], "RPBE": [0.08, 0.08, 13.0, 13.1, 13.1], "log10_prefactor": 16.2}, {"step": "CH3OH* → CH3O* + H*", "values": "as above"}, {"step": "CH3OH* → CH2OH* + H*", "rev-vdW-DF2": [-0.23, 8.1, 8.7, 9.1], "r²SCAN+rVV10": [-0.34, 0.43, 8.6, 9.1, 9.5], "optB88-vdW": [-0.16, 0.58, 7.0, 7.8, 8.4], "RPBE": [0.04, 0.72, 5.6, 6.6, 7.4], "bonds_at_the_saddle": "C–H 1.45 Å", "log10_prefactor": 12.9}], "(EtCp)*": [{"step": "(EtCp)* → cyclo[C(CHCH3)CHCHCHCH]* + H*", "rev-vdW-DF2": [-0.44, 0.23, 11.0, 11.3, 11.4], "r²SCAN+rVV10": [-0.57, 0.17, 11.7, 11.8, 11.9], "optB88-vdW": [-0.4, 0.3, 10.3, 10.6, 10.9], "RPBE": [-0.15, 0.46, 8.5, 9.2, 9.7], "bonds_at_the_saddle": "C–H 1.39 Å", "log10_prefactor": 13.2}], "chd*": [{"step": "chd* → cyclo[CH2CHCHCHCHCH]* + H*", "rev-vdW-DF2": [-0.64, 0.18, 12.1, 12.3, 12.4], "r²SCAN+rVV10": [-0.72, 0.16, 12.3, 12.5, 12.6], "optB88-vdW": [-0.59, 0.25, 11.3, 11.6, 11.9], "RPBE": [-0.49, 0.29, 10.9, 11.3, 11.6], "bonds_at_the_saddle": "C–H 1.44 Å", "log10_prefactor": 13.9}, {"step": "chd* → chd(g)", "rev-vdW-DF2": [2.68, 2.68, -10.4, -5.4, -2.0], "r²SCAN+rVV10": [3.12, 3.12, -15.1, -9.3, -5.3], "optB88-vdW": [2.59, 2.59, -9.4, -4.6, -1.3], "RPBE": [1.02, 1.02, 7.3, 9.2, 10.5], "log10_prefactor": 18.1}]}, "the_precursor_alone": {"about": "One dose and purge of the precursor on the clean face at 400 °C, in rev-vdW-DF2's simulation.", "gases_given_off_less_taken_up_per_nm2": {"H2(g)": 10, "Rh(EtCp)(chd)(g)": -2.0, "C6H6(g)": 1.8}, "left_on_each_nm2": {"C*": 7.5, "CCHCHCC*": 1.3, "CCCHCHCC*": 0.18, "CCHCHC*": 0.08}, "one_of_its_routes": "Rh(EtCp)(chd)(g) → Rh(s) + C6H6(g) + CCHCHCC* + 9/2 H2(g) + 2 C*", "steps": [{"step": "Rh(EtCp)(chd)(g) → Rh(EtCp)(chd)*", "values": "as above"}, {"step": "Rh(EtCp)(chd)* → Rh(cyclo[C(CHCH3)CHCHCHCH])(chd)* + H*", "values": "as above"}, {"step": "Rh(cyclo[C(CHCH3)CHCHCHCH])(chd)* → Rh(chd)* + cyclo[C(CHCH3)CHCHCHCH]*", "values": "as above"}, {"step": "Rh(chd)* → Rh(cyclo[CH2CHCHCHCHCH])* + H*", "values": "as above"}, {"step": "Rh(cyclo[CH2CHCHCHCHCH])* → Rh* + cyclo[CH2CHCHCHCHCH]*", "values": "as above"}, {"step": "cyclo[C(CHCH3)CHCHCHCH]* → cyclo[C(CHCH2)CHCHCHCH]* + H*", "values": "as above"}, {"step": "cyclo[C(CHCH2)CHCHCHCH]* → cyclo[C(CHCH)CHCHCHCH]* + H*", "values": "as above"}, {"step": "cyclo[C(CHCH)CHCHCHCH]* → CHCHCHCHCCHCH*", "values": "as above"}, {"step": "cyclo[CH2CHCHCHCHCH]* → C6H6* + H*", "values": "as above"}, {"step": "CHCHCHCHCCHCH* → CHCHCCHCHCHC* + H*", "values": "as above"}, {"step": "CHCHCCHCHCHC* → CCHCHCHC* + C2H2*", "values": "as above"}, {"step": "C6H6* → C6H6(g)", "rev-vdW-DF2": [2.91, 2.91, -13.9, -8.6, -4.8], "r²SCAN+rVV10": [3.36, 3.36, -18.7, -12.5, -8.2], "optB88-vdW": [2.76, 2.76, -12.3, -7.2, -3.7], "RPBE": [1.21, 1.21, 4.2, 6.4, 7.9], "log10_prefactor": 17.0}, {"step": "CCHCHCHC* → CHCHCHC* + C*", "values": "as above"}, {"step": "CHCHCHC* → CCHCHC* + H*", "values": "as above"}, {"step": "C2H2* → CHC* + H*", "values": "as above"}, {"step": "CHC* → C2* + H*", "values": "as above"}, {"step": "C2* → 2 C*", "values": "as above"}, {"step": "CCHCHC* + C* → CCHCHCC*", "values": "as above"}, {"step": "2 H* → H2*, with no saddle by assumption", "times": "9/2", "note": "Many starts of H2* fell apart as they relaxed on the learned potential PET-MAD, so the simulation lets it split and rejoin with no saddle, beside any path that has one. DFT didn't test that.", "reaction_energy_eV": {"rev-vdW-DF2": 0.99, "r²SCAN+rVV10": 1.2, "optB88-vdW": 0.89, "RPBE": 0.8}}, {"step": "H2* → H2(g)", "times": "9/2", "rev-vdW-DF2": [0.05, 0.05, 11.3, 11.2, 11.2], "r²SCAN+rVV10": [0.08, 0.08, 11.0, 11.0, 11.0], "optB88-vdW": [0.07, 0.07, 11.1, 11.1, 11.1], "RPBE": [-0.05, 0.0, 12.4, 12.1, 11.9], "log10_prefactor": 11.7}, {"step": "Rh* → Rh(s)", "values": "as above"}]}, "by_thermodynamics": {"about": "Each reactant's most favourable overall reaction by itself or with the film, whatever its rate, among the calculated solids and this network's gases, by rev-vdW-DF2's free energy at 300 °C.", "Rh(EtCp)(chd)": {"reaction": "Rh(EtCp)(chd)(g) → Rh(s) + 35/4 C(s) + 17/4 CH4(g)", "electronic energy, and free energy at 200, 300 and 400 °C with each gas at 1 bar, in eV": {"rev-vdW-DF2": [-5.1, -7.24, -7.64, -8.02], "r²SCAN+rVV10": [-5.25, -7.4, -7.79, -8.17], "optB88-vdW": [-5.29, -7.44, -7.83, -8.21], "RPBE": [-4.25, -6.39, -6.79, -7.17]}, "agreement": "The functionals agree on the sign at 300 °C, where they differ by up to 1.04 eV, or 14% of its mean size."}, "CH3OH": {"reaction": "CH3OH(g) → 1/4 CO2(g) + 3/4 CH4(g) + 1/2 H2O(g)", "electronic energy, and free energy at 200, 300 and 400 °C with each gas at 1 bar, in eV": {"rev-vdW-DF2": [-0.68, -0.99, -1.04, -1.09], "r²SCAN+rVV10": [-0.7, -1.01, -1.06, -1.11], "optB88-vdW": [-0.68, -0.99, -1.04, -1.1], "RPBE": [-0.78, -1.09, -1.15, -1.2]}, "agreement": "The functionals agree on the sign at 300 °C, where they differ by up to 0.11 eV, or 10% of its mean size."}}, "decomposition_in_the_gas": {"method": "Single points in Gaussian bases in our DFT code, on PBE0-D3(BJ) structures, for the single steps that a search with the learned potential OrbMol-v2 found likeliest. Saddles have transition-state theory's rates, and bonds that break without one a ceiling, from rejoining at every collision. The rates are for 10 Pa of the vapour in 100 Pa of N2, and are forward ones alone, so less is lost where the products rejoin. Surfaces, chains and routes of several steps aren't counted, and can be far faster. Against 5 measured rates of silanes' and aluminium alkyls' eliminations at high pressure, the rates were off by a mean factor of 18.1 in ωB97M-V, 19.8 in PBE0-D3(BJ) and 86.0 in r²SCAN-D4. As free-energy barriers, in ωB97M-V, 8 differences between them of over 0.2 eV (0.68 on average) were 29% off, and 100% had the right sign. So ωB97M-V missed our pass mark (tenfold, with differences under 50% off and 85% right in sign). No transition metal's rate was checked, nor the slowing at low pressure. These rates aren't in the simulation.", "Rh(EtCp)(chd)": {"fastest_at_400_°C": "Rh(EtCp)(chd) → Rh(EtCp) + chd", "doubts": ["A cyclic diene can pass its hydrogens to the metal and on to another ligand, or lose them as H2, in several steps, which the total lacks.", "Some of these results are doubtful; see the notes after them."], "log10 of a ceiling on the calculated channels' forward rate per second at 200, 300 and 400 °C": {"ωB97M-V": [-13.1, -7.1, -2.9], "PBE0-D3(BJ)": [-15.3, -8.9, -4.4], "r²SCAN-D4": [-17.5, -10.7, -6.0], "ωB97M(2)": [-20.3, -13.0, -7.9], "CCSD(T)": [-18.8, -11.8, -6.9]}, "notes_on_the_results": {"doubts": ["The fastest channel, Rh(EtCp)(chd) → Rh(EtCp) + chd, needs a change of spin, so its real rate may be lower by many powers of ten.", "ωB97M-V's energy of Rh(EtCp)(chd) → Rh(EtCp) + chd is 52 kJ/mol below CCSD(T)'s 373 (both electronic), so the main value is unsure."]}}, "CH3OH": {"fastest_at_400_°C": "CH3OH → CH3 + OH", "log10 of a ceiling on the calculated channels' forward rate per second at 200, 300 and 400 °C": {"ωB97M-V": [-27.2, -20.1, -15.0], "PBE0-D3(BJ)": [-26.3, -19.3, -14.4], "r²SCAN-D4": [-24.5, -17.9, -13.2], "ωB97M(2)": [-27.5, -20.3, -15.2], "CCSD(T)": [-26.8, -19.7, -14.8]}}}}, "simulated_growth": {"about": "Simulated every 25 °C. Growth is the metal's atoms a nm² in the last cycle, and counts from 0.15. It's unlimited, as in chemical vapour deposition, if it's over 30 or if a dose of the precursor by itself still deposits over a quarter as much after 200 to 1,900 s of it, on the shared steps, which lack any traps or routes that this cycle's add. That deposit may then still be changing, by tenfold or more. What one reactant deposits otherwise is named at about that share, and etching is a net loss of the metal. Such rates assume an endless supply of gas. Self-limited growth needn't be saturated, since the cycle may clear the residues that stop a reactant by itself. A window is where growth is self-limited, the metal's share of the deposit is within 9 at.% of the film's, the precursor doesn't go on depositing with its residues, and no foreign solid is named. One is named only if it's favoured at the end of every dose (in unlimited growth, of the precursor's), among the elements and the incomplete set of compounds, nearly all binary, that were calculated. The face also has to hold over one atom a nm² of each of its foreign elements, even if only in whole ligands, so a solid may be favoured within a window too. Of several, the one that gains most for each of its atoms is named, though another may be more stable. All four functionals put every checked deposition from a halide, a carbonyl or RuO4 too far uphill, by about half of its enthalpy's mean size, so a lack of growth, or etching, may be false even where they agree.", "doubt": "The precursor's carbon has no sink in the model's main runs, so any that stays shuts the face, and limits the growth by assumption. A lack of deposition by the precursor alone, or a window's upper end, is therefore no sign that it's stable. In the other limit, if its carbon can also become graphite with no barrier, which may be too easy, the precursor alone first goes on depositing at 275 °C in rev-vdW-DF2. Only bare C atoms and chains become graphite, so any other fragments can jam the face, and delay that by over 100 K.", "rev-vdW-DF2": {"outcomes": {"50 to 650 °C": "no growth of Rh, with solid C favoured"}, "°C": [100, 150, 200, 250, 300, 350, 400], "Rh in a cycle": [0, 0, 0, 0, 0, 0, 0], "Rh from the precursor alone, with no sink for its carbon": [0, 0, 0, 0, 0, 0, 0], "Rh from the precursor alone, if its residues can form solids, and its carbon graphite, with no barrier": [0, 0, 0.0051, 0.0054, 3.4, 6.0, 91], "C left in broken ligands by its first dose": [19, 19, 19, 19, 18, 17, 16], "at_400_°C_where_the_cycles_give_no_growth": {"left_on_each_nm2": {"C*": 7.6, "CCHCHCC*": 1.3, "CCCHCHCC*": 0.27}}}, "r²SCAN+rVV10": {"outcomes": {"50 to 650 °C": "no growth of Rh, with solid C favoured"}, "°C": [100, 150, 200, 250, 300, 350, 400], "Rh in a cycle": [0, 0, 0, 0, 0, 0, 0], "Rh from the precursor alone, with no sink for its carbon": [0, 0, 0, 0, 0, 0, 0], "Rh from the precursor alone, if its residues can form solids, and its carbon graphite, with no barrier": [0, 0, 0.0057, 0, 0.012, 3.5, 4.3], "C left in broken ligands by its first dose": [21, 21, 22, 20, 19, 18, 16], "at_400_°C_where_the_cycles_give_no_growth": {"left_on_each_nm2": {"C*": 6.6, "CCHCHCC*": 1.2, "CCCHCHCC*": 0.57, "CCHCHC*": 0.055}}}, "optB88-vdW": {"outcomes": {"50 to 650 °C": "no growth of Rh, with solid C favoured"}, "°C": [100, 150, 200, 250, 300, 350, 400], "Rh in a cycle": [0, 0, 0, 0.0058, 0, 0, 0], "Rh from the precursor alone, with no sink for its carbon": [0, 0, 0, 0, 0, 0, 0], "Rh from the precursor alone, if its residues can form solids, and its carbon graphite, with no barrier": [0, 0, 0.0068, 0, 3.7, 5.2, 60], "still_changing_in_the_last_cycle": "250 °C", "C left in broken ligands by its first dose": [19, 19, 19, 19, 19, 18, 18], "at_400_°C_where_the_cycles_give_no_growth": {"left_on_each_nm2": {"C*": 4.7, "CCHCHCC*": 2.3, "CCCHCHCC*": 0.29}}}, "RPBE": {"outcomes": {"50 to 650 °C": "no growth of Rh"}, "°C": [100, 150, 200, 250, 300, 350, 400], "Rh in a cycle": [0, 0, 0, 0, 0, 0, 0], "Rh from the precursor alone, with no sink for its carbon": [0, 0, 0, 0, 0, 0, 0], "Rh from the precursor alone, if its residues can form solids, and its carbon graphite, with no barrier": [0, 0, 0, 0, 0, 0, 0], "C left in broken ligands by its first dose": [0, 0, 0, 0, 0, 0.0074, 0.014], "at_400_°C_where_the_cycles_give_no_growth": {"left_on_each_nm2": {"C*": 1.1}, "most_limiting_step": "The face is still slowly filling with C, of which the doses remove less than they bring."}}, "rev-vdW-DF2, if every adsorbate crowds every other": {"50 to 650 °C": "no growth of Rh, with solid C favoured"}}, "one_simulated_cycle": {"about": "Cycle 100 of rev-vdW-DF2's simulation at 400 °C, on each nm². Only the largest amounts are given.", "doses": [{"dose": "Rh(EtCp)(chd)", "gases_given_off_less_taken_up": {}, "left_after_its_purge": {"C*": 7.6, "CCHCHCC*": 1.2, "CCCHCHCC*": 0.28}}, {"dose": "CH3OH", "gases_given_off_less_taken_up": {"H2(g)": 0.15, "CH3OH(g)": -0.13, "HCHO(g)": 0.11, "CO(g)": 0.024}, "left_after_its_purge": {"C*": 7.6, "CCHCHCC*": 1.3, "CCCHCHCC*": 0.27}}]}, "simulated_window_up_to_400_°C": {"rev-vdW-DF2": "none", "r²SCAN+rVV10": "none", "optB88-vdW": "none", "RPBE": "none", "agreement": "No functional has one.", "rev-vdW-DF2, if every adsorbate crowds every other": "none"}}